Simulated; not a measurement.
{"formula": "CsRb5H6", "space_group": "C2/m", "property": "orbital make-up of the electronic states", "method": {"name": "r²SCAN+rVV10, with Löwdin's projections of the states", "program": "our DFT code", "known_error": "In our tests on 61 crystals, our DFT code and VASP agreed within 0.05 eV on a centre and 1 point on a share nine times in ten, but another choice of orbitals often changes a share by 10 to 60% of itself, and typically moves a centre by 0.1 eV, or by 0.3 for an early metal's d and 0.7 for a metal's p."}, "notes": ["Our DFT code projects the states on free atoms' orbitals, made orthogonal by Löwdin's method, and our own script averages over energy, so counts and shares are approximate.", "A shell's centre is the mean energy of the middle 80% of its filled states, over all its element's atoms, and its marks are the means around their 10% and 90% points. Its count includes its share of the bonds, so a formally empty shell has one too.", "Energies are from the valence-band top, and states are counted down to −12 eV, or −17 for Cs 5p and Rb 4p. A shell may have gaps between its marks, so its centre is a mean and needn't be a level. Weight in a distant band can pull a mark far out, and the centre too.", "The shares of the highest filled and the lowest empty state are means over any states that are degenerate with them. Those within 0.3 eV can differ, since a flatter band nearby can outweigh that state.", "The empty d shell of Cs isn't projected on, so the other atoms' shares take in part of that weight.", "These states are calculated without spin–orbit coupling, which would split Cs 5p and Rb 4p.", "The remaining notes are on the crystal's structure and ground state.", "The gap in r²SCAN+rVV10 is typically 20 to 30% too narrow, by our tests."], "caution": "Some of these results are doubtful; see the notes after them.", "structure": {"cell": {"a": 7.363, "b": 12.75, "c": 7.355, "beta": 109.49}, "sites": [["Cs", "2a", 0, 0, 0], ["Rb", "2d", 0, 0.5, 0.5], ["Rb", "4g", 0, 0.3334, 0], ["Rb", "4h", 0, 0.1666, 0.5], ["H", "4i", 0.2588, 0, 0.7433], ["H", "8j", 0.2428, 0.3276, 0.7458]], "relaxed_in": "r²SCAN+rVV10", "starting_structure": "a calculated one from the Alexandria database"}, "values": {"filled_shells": {"Cs 5p": {"electrons_per_atom": 6.0, "centre_eV": -8.18, "lower_mark_eV": -8.2, "upper_mark_eV": -8.2}, "Rb 4p": {"electrons_per_atom": 6.0, "centre_eV": -10.59, "lower_mark_eV": -10.8, "upper_mark_eV": -10.4}, "H 1s": {"electrons_per_atom": 1.6, "centre_eV": -0.53, "lower_mark_eV": -1.0, "upper_mark_eV": -0.2}}, "shares_within_0.3_eV_of_the_valence_band_top_percent": {"H 1s": 89, "the rest": 11}, "shares_within_0.3_eV_of_the_conduction_band_bottom_percent": {"H 1s": 3, "the rest": 97}, "shares_of_the_highest_filled_state_percent": {"H 1s": 94, "the rest": 6}, "shares_of_the_lowest_empty_state_percent": {"the rest": 100}}, "ground_state": {"method": "r²SCAN+rVV10", "program": "our DFT code", "energy_above_hull_meV_per_atom": 5, "magnetic_order": "none"}, "notes_on_the_results": {"notes": ["The highest energy at which Cs 5p holds most of the states is −8.15 eV, and the next band begins 6.30 eV above that. The highest energy at which Rb 4p holds most of the states is −10.35 eV, and the next band begins 2.10 eV above that.", "The rest of the states lies in shells that aren't named, such as most elements' outer s, or in no orbital, as between the atoms. At the conduction-band bottom it is so large that the named shells are a poor description. Most metals' empty p shells aren't projected on, so their neighbours' counts and shares take in part of that weight."]}, "run_times": {"this_property": ["Our DFT code, r²SCAN+rVV10 single point with density of states (12 atoms, 4×4×4 k-mesh, 648-point k-mesh for the density of states): 17 s on 16 vCPUs (AMD EPYC)."]}}